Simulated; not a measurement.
{"formula": "Pb2TeO5", "space_group": "C2/c", "property": "electric field gradients and quadrupole couplings", "method": {"name": "r²SCAN", "program": "dft", "known_error": "In our tests on 74 crystals, 83 quadrupole couplings of various elements lay typically 10% from the measured ones, and within 25% four times in five, though small ones can be far off."}, "notes": ["The gradients are for atoms at rest. Vzz is the tensor's principal value of largest size. A coupling is the size of eQVzz/h, for the isotope's tabulated quadrupole moment Q (Stone, IAEA, INDC(NDS)-0833, 2021). A site's number counts its element's sites in the structure's order.", "Spin–orbit coupling is left out, which can move the gradients at and beside Pb and Te. In our tests it moved some heavy elements' by next to nothing, and Bi's in Bi₂Se₃ by over half.", "We haven't compared a gradient at Pb with measurement, so the known error doesn't cover it.", "The remaining notes are on the crystal's structure and ground state.", "The gap in r²SCAN is typically 20 to 30% too narrow, by our tests.", "With spin–orbit coupling a gap in r²SCAN is usually too narrow, so it needn't be nearer the real one than the gap without."], "structure": {"cell": {"a": 13.125, "b": 5.761, "c": 7.564, "beta": 123.87}, "sites": [["Pb", "8f", 0.1587, 0.4907, 0.0026], ["Te", "4a", 0, 0, 0], ["O", "4e", 0, 0.1247, 0.25], ["O", "8f", 0.0553, 0.2978, 0.6282], ["O", "8f", 0.165, 0.1102, 0.1304]], "relaxed_in": "r²SCAN", "starting_structure": "a measured one from the Crystallography Open Database"}, "values": {"sites": {"Pb": {"Vzz_1e21_V_per_m2": 13.5, "asymmetry": 0.13}, "Te": {"Vzz_1e21_V_per_m2": 20.1, "asymmetry": 0.14}, "O1": {"Vzz_1e21_V_per_m2": 13.2, "asymmetry": 0.56, "Vzz_axis": "along c", "isotope": "17O", "quadrupole_coupling_size_MHz": 8.17, "highest_NQR_line_MHz": 2.32}, "O2": {"Vzz_1e21_V_per_m2": 11.6, "asymmetry": 0.24, "Vzz_axis": "towards a neighbouring Te", "isotope": "17O", "quadrupole_coupling_size_MHz": 7.17, "highest_NQR_line_MHz": 2.13}, "O3": {"Vzz_1e21_V_per_m2": 10.9, "asymmetry": 0.46, "Vzz_axis": "towards a neighbouring Te", "isotope": "17O", "quadrupole_coupling_size_MHz": 6.75, "highest_NQR_line_MHz": 1.95}}}, "ground_state": {"method": "r²SCAN", "program": "dft", "energy_above_hull_meV_per_atom": 0, "magnetic_order": "none"}, "notes_on_the_results": {"notes": ["By Löwdin's projections, O1's p orbital along the axis of Vzz holds 1.46 electrons, and the two across it 1.80 each on average; O2's p orbital along the axis of Vzz holds 1.48 electrons, and the two across it 1.77 each on average; O3's p orbital along the axis of Vzz holds 1.48 electrons, and the two across it 1.77 each on average. These counts move charge from anions to cations, so they compare only between sites with like neighbours, and to about 0.03 electron. In our tests such counts followed large changes of a gradient, but not always those of about 10%."]}, "run_times": {"this_property": ["r²SCAN single point with electric field gradients (16 atoms, 160 k-points): 9 s on 16 vCPUs (AMD EPYC).", "r²SCAN single point (16 atoms, 160 k-points): 11 s on 16 vCPUs (AMD EPYC).", "Together these used 5.3 vCPU-minutes."]}}